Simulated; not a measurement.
{"formula": "Na2YbP2O7", "space_group": "P-1", "property": "a calculation that gave no result", "of": {"calculation": "an absorption spectrum with spin–orbit coupling", "settings": {"gap": "HSE06", "wavelength": 589, "thickness": 500}}, "method": {"name": "an absorption spectrum with spin–orbit coupling, for the crystal as relaxed in r²SCAN", "program": "dft"}, "notes": ["The remaining notes are on the crystal's structure and ground state.", "r²SCAN binds trivalent Yb too weakly, by about 0.6 eV for each Yb atom beyond its usual error, and divalent YbCl₂ by 0.4, in our tests against measurement. It also puts Yb's filled 4f levels too high, which narrows the gap of a compound of divalent Yb or closes it.", "The ground state's two gaps alone don't show whether spin–orbit coupling has inverted the bands."], "caution": "The crystal's structure or ground state is in some doubt; see the notes after the results.", "structure": {"cell": {"a": 5.414, "b": 7.139, "c": 8.858, "alpha": 68.79, "beta": 89.29, "gamma": 88.83}, "sites": [["Na", "2i", 0.2311, 0.202, 0.0193], ["Na", "2i", 0.2639, 0.126, 0.4475], ["Yb", "2i", 0.263, 0.7391, 0.2847], ["P", "2i", 0.2111, 0.576, 0.6917], ["P", "2i", 0.2524, 0.8871, 0.8262], ["O", "2i", 0.0423, 0.0007, 0.7156], ["O", "2i", 0.0637, 0.4374, 0.3362], ["O", "2i", 0.2192, 0.8755, 0], ["O", "2i", 0.2297, 0.6529, 0.8437], ["O", "2i", 0.3389, 0.7313, 0.5481], ["O", "2i", 0.3397, 0.3717, 0.7551], ["O", "2i", 0.4916, 0.0468, 0.2412]], "relaxed_in": "r²SCAN", "starting_structure": "a guess, made by putting other elements into another crystal's structure, and relaxing or resizing it with learned potentials"}, "ground_state": {"method": "r²SCAN", "program": "dft", "energy_above_hull_meV_per_atom": 56, "magnetic_order": "none"}, "notes_on_the_results": {"notes": ["It stopped with an error.", "The remaining notes are on the crystal's structure and ground state.", "In r²SCAN, a gap as narrow as this crystal's is often half the real one, or less."]}, "run_times": {"this_calculation": ["r²SCAN single point (24 atoms, 36 k-points): 31 s on 4 vCPUs (Intel Xeon).", "r²SCAN+SOC single point with band energies (24 atoms, 96 k-points, with a search for the band edges over many further k-points): 39 s on 16 vCPUs (AMD EPYC).", "r²SCAN+SOC ground state and band symmetries (24 atoms, 96 k-points): 3.3 min on 16 vCPUs (AMD EPYC).", "r²SCAN+SOC single point with independent-particle optics, stopped by an error, 3 runs (24 atoms, 54 k-points, 432-point k-mesh for the optics, 160 empty bands): 19 to 26 min each on 32 vCPUs (Intel Xeon), summing to 69 min.", "r²SCAN single point with independent-particle optics (24 atoms, 54 k-points, 432-point k-mesh for the optics, 174 bands): 66 s on 16 vCPUs (Intel Xeon).", "Together these used 38 vCPU-hours."]}}